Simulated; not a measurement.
{"material": "amorphous SiO₂/largely crystalline HfO₂ with an oxide layer of 50% Ho and 50% Lu", "family": "dipole layers between amorphous silica and largely crystalline hafnia", "design": {"dopant": "Lu", "codopant": "Ho", "share": 50}, "added_cations_1e14_per_cm2": {"Ho": 3.63, "Lu": 3.63}, "method": "Learned potentials made this structure. NEP89 quenched the two films, and PET-MAD relaxed them, and then, with every mass set to 25 u, melted the middle of the stack at 5000 K, held it at 3200 K for 4.5 ps, cooled it to 1400 K in 9 ps and then to 100 K, and relaxed it. r²SCAN in our DFT code at 500 eV (PAW, Γ point, dipole correction) then relaxed it for up to 12 steps, towards 0.12 eV/Å. Atoms tagged 0 stayed where the potentials put them, and those tagged 2 moved as one body. The undoped stacks' and crystalline oxides' values were calculated beforehand in our DFT code, with the same PAW files. A threshold shift is the vacuum step of a blank, which is the same stack with a layer of HfO₂, less this stack's. The learned potential is poor for open 4f shells, so it melted Y in place of Ho, and only the DFT relaxation tells the two apart. There Ho is trivalent, with its 4f electrons held in the core, so their levels are left out of the gap.", "check_against_measurements": "This method missed its check: for six elements, differences between mean shifts were 0.32 V off, where 0.25 was allowed and predicting no change gives 0.44. That supports a large change's direction, and not its size. The other quantities are unchecked. No measured shift was compared for Ho. No measured shift was compared for Lu.", "limits": "There is no silicon channel, gate metal or fixed charge, and the layer was put at the interface by hand. The potentials have no explicit long-range electrostatics. PET-MAD's energies favour large dipoles more than r²SCAN's do, so it probably exaggerates differences between layers. The slab's free faces can set its gap. The melt's height is fixed by an assumed volume for each oxide, which the added thickness mostly repeats.", "note": "This is one small glass. Its step scatters from glass to glass by 0.6 to 1.2 V, depending on the layer, so only the mean of many is a prediction. A state's shares are as our DFT code divides it among the atoms, and another division would give other shares.", "caution": "Some of these results are doubtful; see the notes after them.", "zero_of_the_shifts": "The blank only adds HfO₂ to HfO₂, which should shift nothing, yet its vacuum step lies 0.26 ± 0.05 V from that of the stack with no layer, for an unknown cause. So the zero of these shifts is unsure by about that much, and those from the blank were mostly more negative than the measured ones. This layer's mean shift is negative from the blank and positive from the stack with no layer, so the calculation doesn't show which way it moves a threshold.", "threshold_shift_of_all_cells_V": {"mean": -0.219, "standard_error": 0.072, "cells": 128, "mean_from_the_stack_with_no_layer": 0.046}, "r2SCAN": {"vacuum_step_hafnia_less_silica_eV": -2.038, "slab_gap_eV": 3.564, "highest_filled_state_shares": {"O": 0.92, "Si": 0.02, "Hf": 0.0, "Lu": 0.05, "Ho": 0.01}, "lowest_empty_state_shares": {"O": 0.39, "Si": 0.0, "Hf": 0.61, "Lu": 0.0, "Ho": 0.0}, "threshold_shift_V": 0.488, "largest_force_left_eV_per_angstrom": 1.093, "dopants": {"Ho": {"effective_coordination_number": 5.38, "oxygen_bond_angstrom": 2.261, "share_of_its_oxygens_on_Si": 0.62, "share_of_its_oxygens_on_Hf": 0.31}, "Lu": {"effective_coordination_number": 4.8, "oxygen_bond_angstrom": 2.19, "share_of_its_oxygens_on_Si": 0.55, "share_of_its_oxygens_on_Hf": 0.4}}, "Si_O_Si_bridges": 39, "oxygens_on_one_Si": 18, "O_O_bonds": 0}, "structure_from_the_learned_potentials": {"cell_angstrom": [10.5, 10.5, 29.0], "elements": "O O Si O O O O O O O Si O O O Si Si O O Si Si O O Si Si O O Si O Si Si O Si Si Si Si Si O Si Si O Si O Si O O O O O Si O O O O O O Si O O O O O O O Si O O Si O O O O O Hf O O Hf O O O O O Hf Hf Hf O Hf O O O O Hf O O O Hf O O Hf Hf O O O O O O O Hf O O O Hf Hf Hf O O O O O O O O Hf O O O Hf Hf Hf O Hf O Hf O O Hf O O O O Hf Hf Hf O O O O O Lu Ho Lu Ho O O O Ho O O O Lu O Ho O O Lu", "tags": "01011101001011010000100101111100011100000000010100001111011111011111100021121221221111222221221111221121121221112112212122112112122221121122122111111111111111111111", "positions_angstrom": [[8.918, 8.432, 8.309], [4.245, 1.073, 12.239], [9.775, 1.052, 7.075], [10.431, 8.622, 10.42], [8.005, 7.857, 10.88], [3.048, 9.336, 12.128], [4.837, 8.443, 7.907], [8.972, 7.056, 16.329], [6.283, 1.078, 8.523], [0.777, 1.049, 6.488], [5.618, 7.468, 13.614], [5.702, 6.305, 5.478], [0.315, 4.905, 14.448], [4.809, 6.643, 9.854], [7.134, 6.383, 6.351], [4.41, 4.92, 15.139], [3.78, 4.45, 5.224], [2.109, 9.531, 5.363], [1.842, 8.138, 6.204], [5.511, 2.351, 7.877], [7.236, 7.131, 13.297], [2.535, 3.349, 7.177], [4.111, 5.93, 5.874], [9.33, 4.171, 10.366], [6.579, 3.515, 7.654], [8.357, 9.626, 12.929], [0.368, 1.45, 9.965], [2.53, 6.308, 11.209], [8.347, 8.098, 12.47], [8.949, 8.773, 9.882], [4.159, 5.885, 7.498], [8.142, 3.76, 7.376], [2.794, 3.078, 8.746], [1.5, 6.02, 14.766], [1.682, 4.882, 10.919], [10.357, 7.891, 16.364], [8.94, 2.442, 6.776], [2.239, 0.499, 6.061], [9.228, 8.556, 6.718], [8.087, 7.658, 5.949], [5.133, 6.892, 8.341], [8.111, 5.044, 6.351], [3.501, 2.99, 5.913], [4.367, 2.756, 8.946], [4.866, 2.257, 6.403], [9.96, 2.691, 10.618], [2.849, 6.98, 5.555], [1.743, 3.893, 12.176], [3.508, 9.333, 8.236], [3.264, 0.193, 7.342], [6.653, 6.576, 7.893], [2.259, 8.384, 7.773], [8.146, 10.249, 10.072], [9.725, 7.335, 12.869], [0.106, 5.212, 10.544], [4.007, 10.259, 11.236], [0.204, 7.961, 6.261], [2.425, 4.402, 9.573], [7.043, 1.818, 11.017], [4.732, 4.746, 11.709], [5.604, 10.066, 10.735], [2.737, 4.957, 15.117], [8.663, 4.085, 8.887], [6.705, 0.55, 10.049], [3.359, 9.927, 9.725], [8.328, 4.425, 11.629], [4.244, 6.19, 11.285], [1.794, 1.944, 9.357], [6.885, 1.649, 13.858], [9.102, 10.183, 6.466], [2.8, 1.732, 5.13], [9.939, 0.973, 8.695], [10.304, 7.958, 23.443], [6.827, 10.064, 18.203], [8.795, 2.643, 19.604], [6.803, 2.71, 23.446], [3.362, 7.437, 18.124], [1.556, 4.003, 23.817], [3.304, 1.234, 22.056], [4.757, 3.498, 14.452], [10.302, 9.209, 21.86], [3.304, 2.708, 23.443], [5.041, 0.722, 18.091], [10.345, 9.185, 19.717], [1.553, 10.366, 20.165], [8.446, 6.402, 18.182], [8.554, 1.564, 23.87], [3.304, 6.485, 22.058], [6.805, 6.484, 22.057], [8.552, 9.253, 23.818], [8.554, 5.372, 22.345], [10.428, 9.279, 15.583], [10.305, 6.487, 22.054], [1.553, 1.562, 23.868], [10.124, 0.771, 15.717], [5.091, 4.754, 19.921], [5.065, 10.245, 20.146], [10.276, 4.015, 19.792], [3.304, 7.959, 23.445], [5.053, 1.562, 23.869], [6.582, 7.272, 18.161], [1.281, 1.67, 16.205], [10.303, 1.236, 22.057], [1.517, 5.177, 20.259], [1.544, 7.828, 19.983], [5.054, 6.812, 23.87], [4.893, 6.131, 18.299], [6.803, 9.208, 21.861], [10.303, 3.96, 21.863], [6.487, 2.146, 18.638], [6.7, 8.736, 19.75], [8.289, 0.985, 18.526], [6.805, 7.957, 23.444], [2.995, 4.981, 18.248], [7.385, 4.273, 14.276], [5.05, 4.003, 23.818], [8.55, 4.004, 23.82], [5.045, 4.926, 16.639], [6.804, 1.235, 22.058], [0.16, 8.071, 17.972], [8.556, 6.812, 23.87], [5.054, 0.122, 22.345], [8.584, 10.35, 20.231], [1.282, 2.741, 19.461], [3.303, 3.959, 21.86], [3.086, 3.721, 19.735], [6.999, 3.793, 19.688], [1.552, 0.123, 22.342], [3.348, 10.083, 18.104], [5.053, 5.373, 22.345], [5.053, 9.253, 23.818], [8.552, 0.124, 22.344], [6.803, 3.958, 21.862], [4.991, 7.632, 20.042], [3.358, 8.874, 19.747], [1.552, 9.253, 23.816], [10.202, 1.728, 13.994], [8.506, 5.168, 20.23], [3.304, 9.207, 21.86], [10.304, 2.708, 23.446], [1.571, 6.468, 18.496], [1.553, 5.373, 22.345], [1.552, 6.812, 23.87], [3.722, 2.142, 18.749], [8.623, 7.868, 19.63], [5.529, 8.909, 14.257], [10.186, 0.192, 18.158], [1.314, 8.19, 11.938], [6.694, 2.921, 15.756], [1.78, 1.056, 18.264], [8.881, 1.039, 12.222], [1.117, 6.789, 16.198], [10.301, 5.33, 18.272], [1.805, 7.124, 13.72], [6.193, 3.36, 12.463], [8.504, 1.61, 16.58], [4.812, 7.359, 12.229], [5.005, 6.274, 14.516], [5.227, 0.419, 14.085], [7.315, 4.731, 17.987], [1.522, 3.046, 14.071], [0.37, 0.544, 11.27], [5.196, 1.147, 16.171], [8.885, 5.427, 13.487]]}, "structure_after_r2SCAN": {"cell_angstrom": [10.5, 10.5, 29.0], "elements": "O O Si O O O O O O O Si O O O Si Si O O Si Si O O Si Si O O Si O Si Si O Si Si Si Si Si O Si Si O Si O Si O O O O O Si O O O O O O Si O O O O O O O Si O O Si O O O O O Hf O O Hf O O O O O Hf Hf Hf O Hf O O O O Hf O O O Hf O O Hf Hf O O O O O O O Hf O O O Hf Hf Hf O O O O O O O O Hf O O O Hf Hf Hf O Hf O Hf O O Hf O O O O Hf Hf Hf O O O O O Lu Ho Lu Ho O O O Ho O O O Lu O Ho O O Lu", "tags": "01011101001011010000100101111100011100000000010100001111011111011111100021121221221111222221221111221121121221112112212122112112122221121122122111111111111111111111", "positions_angstrom": [[8.918, 8.432, 8.309], [3.555, 0.825, 12.48], [9.775, 1.052, 7.075], [10.214, 8.851, 10.581], [7.855, 7.69, 10.749], [2.806, 8.95, 11.982], [4.837, 8.443, 7.907], [9.364, 6.329, 15.732], [6.283, 1.078, 8.523], [0.777, 1.049, 6.488], [5.579, 7.225, 13.679], [5.702, 6.305, 5.478], [0.455, 3.92, 14.326], [4.872, 6.717, 9.874], [7.134, 6.383, 6.351], [4.654, 4.412, 14.842], [3.78, 4.45, 5.224], [2.109, 9.531, 5.363], [1.842, 8.138, 6.204], [5.511, 2.351, 7.877], [7.124, 6.878, 13.216], [2.535, 3.349, 7.177], [4.111, 5.93, 5.874], [9.39, 4.224, 10.321], [6.579, 3.515, 7.654], [8.024, 9.409, 12.791], [0.393, 1.528, 9.909], [2.634, 6.18, 11.099], [8.139, 7.857, 12.37], [8.776, 8.73, 9.874], [4.159, 5.885, 7.498], [8.142, 3.76, 7.376], [2.794, 3.078, 8.746], [1.623, 5.015, 14.448], [1.756, 4.801, 10.809], [10.759, 7.185, 15.844], [8.94, 2.442, 6.776], [2.239, 0.499, 6.061], [9.228, 8.556, 6.718], [8.087, 7.658, 5.949], [5.133, 6.892, 8.341], [8.111, 5.044, 6.351], [3.501, 2.99, 5.913], [4.367, 2.756, 8.946], [4.866, 2.257, 6.403], [9.976, 2.732, 10.547], [2.849, 6.98, 5.555], [1.881, 3.623, 11.843], [3.508, 9.333, 8.236], [3.264, 0.193, 7.342], [6.653, 6.576, 7.893], [2.259, 8.384, 7.773], [7.913, 10.16, 10.064], [9.571, 7.213, 12.726], [0.192, 5.255, 10.512], [3.683, 10.112, 11.31], [0.204, 7.961, 6.261], [2.383, 4.457, 9.384], [7.082, 1.864, 10.907], [4.852, 4.651, 11.601], [5.399, 10.356, 11.057], [3.04, 4.244, 14.69], [8.663, 4.085, 8.887], [6.57, 0.606, 10.079], [3.362, 9.918, 9.731], [8.442, 4.52, 11.565], [4.317, 6.093, 11.249], [1.831, 1.925, 9.302], [7.253, 1.499, 13.498], [9.102, 10.183, 6.466], [2.8, 1.732, 5.13], [9.939, 0.973, 8.695], [10.6, 7.26, 22.932], [7.115, 9.434, 17.687], [9.081, 1.991, 19.169], [7.1, 2.012, 22.934], [3.615, 6.835, 17.66], [1.853, 3.305, 23.306], [3.6, 0.537, 21.545], [5.241, 3.146, 14.057], [10.598, 8.511, 21.348], [3.6, 2.01, 22.932], [5.36, 0.114, 17.516], [10.624, 8.515, 19.199], [1.864, 9.701, 19.661], [8.795, 5.756, 17.667], [8.85, 0.866, 23.359], [3.6, 5.788, 21.547], [7.101, 5.787, 21.546], [8.848, 8.555, 23.306], [8.85, 4.674, 21.834], [10.83, 8.585, 15.088], [10.601, 5.789, 21.543], [1.849, 0.864, 23.357], [10.401, 0.064, 15.425], [5.408, 4.156, 19.457], [5.362, 9.609, 19.656], [10.581, 3.323, 19.281], [3.6, 7.261, 22.934], [5.349, 0.864, 23.358], [6.916, 6.601, 17.666], [1.612, 0.866, 15.742], [10.599, 0.538, 21.546], [1.803, 4.509, 19.769], [1.811, 7.192, 19.479], [5.35, 6.114, 23.358], [5.165, 5.569, 17.857], [7.099, 8.51, 21.35], [10.599, 3.262, 21.352], [6.768, 1.504, 18.22], [7.014, 8.107, 19.221], [8.561, 0.374, 18.057], [7.101, 7.26, 22.933], [3.303, 4.365, 17.784], [7.726, 4.112, 14.166], [5.346, 3.305, 23.307], [8.846, 3.307, 23.308], [5.368, 4.23, 16.317], [7.1, 0.538, 21.546], [0.337, 7.363, 17.488], [8.852, 6.114, 23.359], [5.35, -0.576, 21.833], [8.842, 9.659, 19.736], [1.608, 2.096, 18.981], [3.6, 3.261, 21.348], [3.401, 3.073, 19.22], [7.304, 3.171, 19.175], [1.848, -0.575, 21.831], [3.686, 9.458, 17.572], [5.35, 4.675, 21.834], [5.349, 8.555, 23.307], [8.848, -0.574, 21.833], [7.099, 3.26, 21.35], [5.29, 7.015, 19.529], [3.641, 8.263, 19.225], [1.848, 8.555, 23.304], [10.252, 0.962, 13.724], [8.817, 4.529, 19.722], [3.6, 8.509, 21.349], [10.6, 2.011, 22.934], [1.858, 5.803, 18.027], [1.849, 4.675, 21.834], [1.848, 6.114, 23.358], [4.038, 1.509, 18.264], [8.914, 7.196, 19.146], [5.508, 8.687, 14.3], [10.467, -0.492, 17.675], [1.075, 7.723, 11.871], [7.049, 2.572, 15.44], [2.102, 0.424, 17.763], [8.832, 0.754, 12.096], [1.489, 6.03, 15.851], [10.591, 4.649, 17.784], [1.349, 6.192, 13.376], [6.571, 3.525, 12.306], [8.786, 1.043, 16.206], [4.698, 7.202, 12.337], [5.03, 5.976, 14.568], [5.615, 0.176, 13.634], [7.723, 4.046, 17.468], [1.699, 1.864, 13.032], [0.634, 0.777, 11.314], [5.553, 0.793, 15.711], [9.324, 5.195, 13.514]]}, "notes_on_the_results": {"known_limit": "Where our DFT code holds a lanthanide's 4f shell in the core, it uses pslibrary's PAW files with an added f projector. That projector was set by agreement with VASP, so a repeat in VASP isn't wholly independent. "}, "run_times": ["melt and quench of 2 cells with the learned potential PET-MAD, 64 runs (164 atoms): 3,390 to 8,119 s each on 4 vCPUs (AMD EPYC).", "r²SCAN relaxation in our DFT code, 128 runs (164 atoms): 139 to 1,400 s each on 16 vCPUs (AMD EPYC, Intel Xeon).", "HSE06 single point in our DFT code, 4 runs (164 atoms): 642 to 1,086 s each on 16 vCPUs (AMD EPYC, Intel Xeon)."]}